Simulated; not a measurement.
{"formula": "C6H6S6", "space_group": "P2_1/c", "property": "band gap", "method": {"name": "HSE06, without phonons or spin–orbit coupling, but for the values that name the coupling", "program": "dft", "known_error": ""}, "notes": ["HSE06's band edges were sought on its k-mesh, at points where the ground state's bands lie at or near their edges, and where its own levels pointed to a narrower gap. So a place that symmetry doesn't fix is usually taken from those bands, and is only rough.", "Coordinates of k are in the reciprocal axes of the conventional cell."], "caution": "The crystal's structure or ground state is in some doubt; see the notes after the results.", "values": {"band_gap_eV": 3.34, "gap_type": "direct", "valence_top_at": "near k = (0.5, 0.44, 0)", "conduction_bottom_at": "near k = (0.5, 0.44, 0)", "least_direct_gap_eV": 3.34, "band_gap_with_spin_orbit_eV": 3.34}, "structure": {"cell": {"a": 8.021, "b": 6.016, "c": 10.131, "beta": 103.6}, "sites": [["C", "4e", 0.069, 0.0606, 0.4728], ["C", "4e", 0.3915, 0.7245, 0.5675], ["C", "4e", 0.3991, 0.5741, 0.1252], ["H", "4e", 0.018, 0.2187, 0.4267], ["H", "4e", 0.5028, 0.6164, 0.5933], ["H", "4e", 0.5182, 0.525, 0.1949], ["S", "4e", 0.1356, 0.5904, 0.8376], ["S", "4e", 0.2206, 0.6223, 0.4419], ["S", "4e", 0.2538, 0.1429, 0.606]], "relaxed_in": "r²SCAN+rVV10", "starting_structure": "a measured one from the Crystallography Open Database"}, "ground_state": {"method": "r²SCAN+rVV10", "program": "dft", "energy_above_hull_meV_per_atom": 220, "band_gap_eV": 2.49, "magnetic_order": "none"}, "notes_on_the_results": {"notes": ["Spin–orbit coupling doesn't change the gap in r²SCAN on this structure, and so is taken not to change HSE06's.", "The remaining notes are on the crystal's structure and ground state.", "Another structure of this formula, a measured one (COD 2007879) in space group P2_1/c too, made of separate C₄H₄S₄ molecules, lies 67 meV per atom below the crystal."]}, "run_times": {"this_property": ["HSE06 single point with band energies (36 atoms, 24 k-points, bands at 5 k-points): 17 s on 16 vCPUs (AMD EPYC).", "r²SCAN single point (36 atoms, 24 k-points): 11 s on 4 vCPUs (AMD EPYC).", "r²SCAN single point (36 atoms, 80 k-points): 11 s on 16 vCPUs (AMD EPYC).", "r²SCAN single point with band energies, 3 runs (36 atoms, 24 k-points): from 9 s (bands at 17 k-points) to 13 s (bands at 44 k-points) on 16 vCPUs, summing to 35 s.", "r²SCAN+SOC single point with band energies (36 atoms, 24 k-points, with a search for the band edges over many further k-points): 19 s on 16 vCPUs (AMD EPYC).", "Together these used 23 vCPU-minutes.", "Of these, the runs added for a study of the band edges with spin–orbit coupling (methods run: r²SCAN, r²SCAN+SOC) used 18 vCPU-minutes.", "A calculation may also rest on runs that weren't added for it."]}}